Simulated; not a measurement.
{"reaction": "Ba(acac)2 → Ba(acac) + acac", "what": "Loss of acac from bis(acetylacetonato)barium as a radical, in the gas", "ligands": {"acac": "acetylacetonato"}, "about": "Each species is calculated as one uncharged molecule in vacuum, in its lowest form found, whatever its form in a real solid, liquid or vapour. Molecules are chosen to fill series, and some have never been made.", "series": ["Loss of acac from M(acac)2 as a radical, in the gas", "Loss of X from BaX2 as a radical, in the gas"], "method": {"program": "The DFT code, in Gaussian basis sets, with all electrons and scalar relativity (X2C).", "structures": "Shapes, conformers and spins were searched with the learned potential OrbMol-v2. The lowest few of each spin were then relaxed in PBE0-D3(BJ), which also gave the harmonic vibrations. That used x2c-TZVPPall on C and H, and the energies' basis on other atoms.", "energies": "Single points on those structures, each with a search for lower electronic states, in x2c-TZVPPall (quadruple zeta from K on) with added diffuse functions, and with no counterpoise correction. Open shells are unrestricted, and so is a singlet where that lowers it. Each species has the spin that is lowest in ωB97M-V, which is the main method. ωB97M(2) is a double hybrid.", "CCSD(T)": "On restricted Hartree–Fock orbitals, in x2c-TZVPPall, plus MP2's change on going to x2c-QZVPPall with added diffuse functions. Hf to Hg instead have cc-pwCVTZ-PP and cc-pwCVQZ-PP, with core potentials. The valence is correlated, with any shells just under it, and the rest is frozen. It isn't extrapolated to a complete basis.", "thermal_terms": "An ideal gas at 1 bar, of rigid rotors with PBE0-D3(BJ)'s unscaled harmonic vibrations. The entropy of modes under about 100 cm⁻¹ is damped by Grimme's formula. Only one conformer counts, so entropies and free energies of floppy molecules are rough. All the methods share these terms, and the spin–orbit shift.", "charges_and_bond_orders": "Intrinsic charges and spin populations come from the DFT code's own form of intrinsic atomic orbitals, and bond orders are Wiberg–Mayer indices in similar orbitals.", "spin_orbit_coupling": "Its shift is that of self-consistent two-component PBE0, in a triple-zeta basis with spin–orbit core potentials on heavy atoms. A light degenerate radical has its first-order lowering instead, and a free F, Cl or Br atom has its hydride's shift plus that lowering (an atom's from the DFT code's built-in PBE atom)."}, "check_against_measurements": "This reaction counts as unchecked, as the check had too few cases like it. On 36 measured main-group bond enthalpies (nearly all to H, halogens or alkyls, and none of them to Ga or In), ωB97M-V is off by a mean of 10 kJ/mol (3.1%), and passes the marks that were set beforehand.", "check_of_the_search": "Of 139 random reactions that were searched again, with 2.5 times the effort and other random starts, 0 of 263 species and 2 of 32 saddles came out over 4 kJ/mol lower. The largest fall in a barrier was 41 kJ/mol (13%). The reaction enthalpies moved by a mean of 0.1 kJ/mol (0.04%). That leaves out 1 whose repeat hadn't ended.", "products_less_reactants": {"enthalpy_at_298_K_kJ_per_mol": {"ωB97M-V": 480.7, "PBE0-D3(BJ)": 462.6, "r²SCAN-D4": 462.2, "ωB97M(2)": 469.7, "CCSD(T)": 468.0}, "agreement": "The 5 values agree on its sign. They span 18 kJ/mol, or 4% of ωB97M-V's.", "its_parts_kJ_per_mol": {"ωB97M-V electronic energy": 488.8, "spin–orbit shift": 0.0, "PBE0-D3(BJ) zero-point energy": -6.3, "heating to 298 K": -1.8}, "PBE0-D3(BJ)_entropy_at_298_K_J_per_mol_K": 190, "ωB97M-V_Gibbs_energy_at_1_bar_kJ_per_mol": {"298 K": 424, "500 K": 382, "700 K": 340}, "D3(BJ)_dispersion's_part_of_PBE0's_value_kJ_per_mol": 7.9}, "the_broken_bond_in_PBE0-D3(BJ)": {"ligand": "acac", "binds": "by 2 of its 2 possible donor atoms", "distances_Å": {"Ba–O": [2.534, 2.535]}, "sum_of_those_bonds'_orders": 0.25, "ligand's_intrinsic_charge_e": -0.94, "ligand's_Bader_charge_e": -0.86, "electronic_energy_to_part_the_unrelaxed_fragments_kJ_per_mol": 524, "their_relaxation_afterwards_kJ_per_mol": {"the rest": -4, "the ligand": -51}}, "ceilings_on_the_rate": {"method": "A rough ceiling, as no path was searched: the equilibrium constant, times the rate at which the two products would rejoin if every collision of hard spheres 5 Å across did so, and at most kT/h. A barrier to rejoining, a change of spin or the need to line up makes the real rate lower, perhaps by powers of ten. It's the forward rate alone, in the high-pressure limit, so a small molecule at a reactor's pressure can be far slower, and a surface far faster. The rates aren't checked against measurements, and an error of 10 kJ/mol changes one 8-fold at 300 °C. The methods share their entropies, whose error can be tenfold too, and isn't in the spread.", "200 °C": {"log10_of_the_rate_per_s": {"ωB97M-V": -33.1, "PBE0-D3(BJ)": -31.1, "r²SCAN-D4": -31.1, "ωB97M(2)": -31.9, "CCSD(T)": -31.7}, "spread_across_methods_in_powers_of_ten": 2.0, "in_ωB97M-V": {"set_by": "the products' parting", "ΔH_kJ_per_mol": 479, "log10_of_the_prefactor_of_exp(−ΔH/RT)_per_s": 19.7}}, "300 °C": {"log10_of_the_rate_per_s": {"ωB97M-V": -23.8, "PBE0-D3(BJ)": -22.1, "r²SCAN-D4": -22.1, "ωB97M(2)": -22.8, "CCSD(T)": -22.6}, "spread_across_methods_in_powers_of_ten": 1.7, "in_ωB97M-V": {"set_by": "the products' parting", "ΔH_kJ_per_mol": 477, "log10_of_the_prefactor_of_exp(−ΔH/RT)_per_s": 19.7}}, "400 °C": {"log10_of_the_rate_per_s": {"ωB97M-V": -17.2, "PBE0-D3(BJ)": -15.8, "r²SCAN-D4": -15.8, "ωB97M(2)": -16.4, "CCSD(T)": -16.3}, "spread_across_methods_in_powers_of_ten": 1.4, "in_ωB97M-V": {"set_by": "the products' parting", "ΔH_kJ_per_mol": 476, "log10_of_the_prefactor_of_exp(−ΔH/RT)_per_s": 19.7}}}, "species": [{"species": "Ba(acac)2", "name": "bis(acetylacetonato)barium", "formula": "C10H14BaO4", "spin": "singlet", "starts_relaxed": {"by the learned potential": 32, "by DFT, until clearly higher": 2}, "in_PBE0-D3(BJ)": {"bonds_to_the_centre": [{"ligand": "acac", "count": 2, "binds": "by 2 of its 2 possible donor atoms", "distances_Å": {"Ba–O": [2.534, 2.535]}, "sum_of_those_bonds'_orders": 0.25, "ligand's_intrinsic_charge_e": -0.94}], "angles_degrees": {"O–Ba–O": [70, 132]}, "centre's_charge_e": {"intrinsic": 1.89, "Bader": 1.71}, "dipole_moment_D": 0.02, "highest_filled_level_eV": -6.23, "orbital_gap_eV": 5.19, "zero_point_energy_kJ_per_mol": 584.9, "entropy_at_298_K_J_per_mol_K": 600, "strongest_harmonic_infrared_bands_[cm⁻¹,km/mol]": [[1450, 542], [1471, 178], [1512, 702], [1562, 742], [1651, 1538]], "atoms_Å": "Ba 0.000 0.000 0.000; C -4.272 2.265 -0.592; C -3.187 1.271 -0.911; O -2.175 1.291 -0.161; C -3.381 0.411 -2.004; C -2.494 -0.578 -2.460; C -2.900 -1.396 -3.658; O -1.373 -0.851 -1.953; H -4.615 2.099 0.432; H -5.120 2.204 -1.271; H -3.852 3.272 -0.627; H -4.308 0.521 -2.550; H -3.874 -1.117 -4.054; H -2.911 -2.451 -3.379; H -2.145 -1.280 -4.438; C 4.674 1.217 0.632; C 3.390 0.490 0.932; O 2.413 0.751 0.179; C 3.378 -0.411 2.010; C 2.288 -1.181 2.446; C 2.491 -2.089 3.629; O 1.137 -1.184 1.932; H 4.492 2.293 0.684; H 4.977 0.995 -0.393; H 5.482 0.955 1.312; H 4.302 -0.523 2.559; H 3.501 -2.044 4.033; H 1.777 -1.818 4.410; H 2.264 -3.115 3.333"}}, {"species": "Ba(acac)", "name": "(acetylacetonato)barium", "formula": "C5H7BaO2", "spin": "doublet", "⟨S²⟩_in_ωB97M-V": 0.75, "starts_relaxed": {"by the learned potential": 24, "by DFT, until clearly higher": 1}, "in_PBE0-D3(BJ)": {"bonds_to_the_centre": [{"ligand": "acac", "count": 1, "binds": "by 2 of its 2 possible donor atoms", "distances_Å": {"Ba–O": [2.447, 2.447]}, "sum_of_those_bonds'_orders": 0.29, "ligand's_intrinsic_charge_e": -0.98}], "angles_degrees": {"O–Ba–O": [71]}, "centre's_charge_e": {"intrinsic": 0.97, "Bader": 0.84}, "centre's_intrinsic_spin_population": 0.96, "dipole_moment_D": 1.78, "highest_filled_level_eV": -2.94, "orbital_gap_eV": 1.56, "zero_point_energy_kJ_per_mol": 292.8, "entropy_at_298_K_J_per_mol_K": 417, "strongest_harmonic_infrared_bands_[cm⁻¹,km/mol]": [[1294, 86], [1438, 156], [1471, 108], [1569, 357], [1650, 835]], "atoms_Å": "Ba 0.000 0.000 0.000; C -4.177 -1.674 1.633; C -3.265 -1.024 0.633; O -2.055 -0.900 0.978; C -3.798 -0.605 -0.593; C -3.078 0.014 -1.623; C -3.803 0.404 -2.879; O -1.842 0.280 -1.586; H -4.155 -1.098 2.560; H -3.795 -2.670 1.867; H -5.204 -1.754 1.280; H -4.853 -0.773 -0.758; H -3.330 -0.090 -3.730; H -4.860 0.148 -2.854; H -3.693 1.479 -3.034"}}, {"species": "acac", "name": "the neutral radical of the acetylacetonato ligand", "formula": "C5H7O2", "smiles": "CC(=O)C=C(C)[O]", "spin": "doublet", "⟨S²⟩_in_ωB97M-V": 0.77}], "run_times": ["search over shapes, conformers and spins, with the learned potential OrbMol-v2, 3 runs (14 to 29 atoms): 49 to 118 s each on 4 vCPUs (AMD EPYC, Intel Xeon).", "PBE0-D3(BJ) relaxations and vibrations, in the DFT code (29 atoms): 373 s on 16 vCPUs (AMD EPYC).", "single points in four functionals, with PBE0's charges and bond orders, in the DFT code (29 atoms): 182 s on 16 vCPUs (AMD EPYC).", "PBE0-D3(BJ) relaxations and vibrations, in the DFT code (15 atoms): 347 s on 8 vCPUs (AMD EPYC).", "single points in four functionals, with PBE0's charges and bond orders, in the DFT code (15 atoms): 615 s on 8 vCPUs (AMD EPYC).", "PBE0-D3(BJ) relaxations and vibrations, in the DFT code (14 atoms): 62 s on 4 vCPUs (AMD EPYC).", "single points in four functionals, with PBE0's charges and bond orders, in the DFT code (14 atoms): 60 s on 4 vCPUs (AMD EPYC).", "PBE0 single points without and with spin–orbit coupling, in the DFT code (29 atoms): 35 s on 16 vCPUs (AMD EPYC).", "CCSD(T) in a triple-zeta basis, and MP2 in a quadruple-zeta one, in the DFT code (29 atoms): 71 s on one H200.", "PBE0 single points without and with spin–orbit coupling, in the DFT code (15 atoms): 167 s on 8 vCPUs (AMD EPYC).", "CCSD(T) in a triple-zeta basis, and MP2 in a quadruple-zeta one, in the DFT code, in which at least one calculation stopped for want of memory (15 atoms): 490 s on 16 vCPUs (AMD EPYC).", "CCSD(T) in a triple-zeta basis, and MP2 in a quadruple-zeta one, in the DFT code (15 atoms): 1,484 s on 32 vCPUs (AMD EPYC).", "PBE0 single points without and with spin–orbit coupling, in the DFT code (14 atoms): 97 s on 4 vCPUs (AMD EPYC).", "CCSD(T) in a triple-zeta basis, and MP2 in a quadruple-zeta one, in the DFT code (14 atoms): 330 s on 16 vCPUs (AMD EPYC).", "PBE0-D3(BJ) single points of the two unrelaxed fragments, in the DFT code (15 atoms): 35 s on 8 vCPUs (AMD EPYC)."]}